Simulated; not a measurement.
{"formula": "ZnNiSiO4", "space_group": "Cmcm", "property": "magnetic ground state among collinear orders", "method": {"name": "r²SCAN+U (U = 2.4 eV on Ni)", "program": "dft", "known_error": "On oxides and halides with a U in our tests, it told rightly whether a magnet has a net moment or is an antiferromagnet in 158 of 184, missed measured ordered moments by 0.3 μB on average, and gave an order to 10 of 11 that really have none. Its competing phases and elements may have used any of our builds. Put on one zero, their energies agreed within 0.13 meV per atom in nine of ten, but about one magnetic run in fifty ended in another state."}, "notes": ["The moments are spins alone, and a site's is that within a sphere whose radius is about 0.4 of its atom's shortest bond.", "A label such as O2 counts that element's sites, in the structure's order.", "In our tests on oxides of divalent Mn or Ni, the gap in r²SCAN with a U was mostly too narrow, by up to 1.8 eV."], "caution": "Some of these results are doubtful; see the notes after them.", "values": {"magnetic_order": "antiferromagnetic", "kind_of_order_is_decided_in_this_method": true, "net_moment_μB_per_formula_unit": 0.0, "site_moments_μB": {"Ni": [1.73, -1.73], "O2": [0.06, -0.06]}, "list_of_orders": [{"order": "the ground state's order (spins opposed in none of the Ni–Ni pairs at 3.03 Å and half at 5.07 Å)", "energy_meV_per_magnetic_atom": -4.5}, {"order": "spins opposed in none of the Ni–Ni pairs at 3.03 Å and all at 5.07 Å", "energy_meV_per_magnetic_atom": -4.4}, {"order": "spins opposed in half of the Ni–Ni pairs at 3.03 Å and half at 5.07 Å", "energy_meV_per_magnetic_atom": -3.3}, {"order": "spins opposed in all of the Ni–Ni pairs at 3.03 Å and half at 5.07 Å", "energy_meV_per_magnetic_atom": -1.5}, {"order": "parallel spins", "energy_meV_per_magnetic_atom": 0}]}, "structure": {"cell": {"a": 5.518, "b": 8.498, "c": 6.067}, "sites": [["Zn", "4c", 0, 0.332, 0.25], ["Ni", "4a", 0, 0, 0], ["Si", "4c", 0, 0.6486, 0.25], ["O", "8f", 0, 0.2391, 0.535], ["O", "8g", 0.2333, 0.5251, 0.25]], "relaxed_in": "r²SCAN+U (U = 2.4 eV on Ni)", "starting_structure": "a calculated one from the Alexandria database"}, "ground_state": {"method": "r²SCAN+U", "program": "dft", "energy_above_hull_meV_per_atom": 35}, "notes_on_the_results": {"notes": ["By their coarse meshes of k-points, the list's energies can be several meV off.", "Spins are parallel out to 3.03 Å, and opposed in half of the Ni–Ni pairs at 5.07 Å and in all at 5.52 Å. The spins form alternating (110) layers, 4.6 Å apart.", "This is the lowest state found from ten collinear starts. The list's distances and energies, per Ni, are from rougher runs with fewer k-points, on the structure relaxed from parallel spins. With the full k-points, and relaxed only where that promised a gain, this state lies 4.5 meV per Ni below parallel spins. Relaxing this order promised next to no gain, so its structure is the one to which the parallel start relaxed. The list leaves out further states, from −1.1 up."]}}